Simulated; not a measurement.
{"formula": "SrLaCoFeO6", "space_group": "Cm", "property": "electronic permittivity and Born charges", "method": {"name": "HSE06 perturbation theory, with the ions held, on the structure from r²SCAN+U (U = 2.3 eV on Co and 2.5 eV on Fe), in its magnetic order", "program": "dft", "known_error": "In our tests of HSE06 on 15 magnetic insulators, beside four in which it gave no value or didn't finish, the electronic permittivity was typically 6% from the measured one, and no crystal's mean error was much over 10%, except in two compounds of Eu, whose values were 20 and 51% too high."}, "notes": ["The indices and the reflectance, at normal incidence, hold well below the gap and above the vibrations, and the polarisability is by Clausius and Mossotti's relation. A single permittivity is a mean over directions, and the single index and the reflectance follow from the mean electronic permittivity. The principal indices are listed lowest first, and the birefringence is their spread.", "Tensors have x along a and y in the plane of a and b, and a Born tensor is that of the atom at its site's listed position, with a row for each direction of the field. An element's sites are numbered in the structure's order.", "The structure's stability wasn't tested in HSE06.", "The remaining notes are on the crystal's structure and ground state.", "In our tests on oxides, the gap in r²SCAN with a U missed measured ones by 0.5 eV on average, and was about as often too wide as too narrow.", "r²SCAN+U can choose the wrong magnetic order, or give one to a crystal that really has none."], "caution": "Some of these results are doubtful; see the notes after them.", "structure": {"cell": {"a": 9.417, "b": 5.428, "c": 5.477, "beta": 125.46}, "sites": [["Sr", "2a", 0, 0, 0], ["La", "2a", 0.4993, 0, 0.4966], ["Co", "2a", 0.75, 0, 0.2497], ["Fe", "2a", 0.2496, 0, 0.7493], ["O", "2a", 0.5025, 0, 0.9518], ["O", "2a", 0.9969, 0, 0.5355], ["O", "4b", 0.2261, 0.2569, 0.4754], ["O", "4b", 0.2732, 0.2499, 0.0308]], "relaxed_in": "r²SCAN+U (U = 2.3 eV on Co and 2.5 eV on Fe)", "starting_structure": "a calculated one from the Materials Project"}, "values": {"electronic_permittivity": 9.76, "refractive_index": 3.12, "principal_refractive_indices": [3.116, 3.118, 3.14], "birefringence": 0.024, "reflectance_below_the_gap": 0.265, "electronic_polarisability_Å3_per_formula_unit": 20.3, "electronic_permittivity_tensor": [[9.85, 0, -0.04], [0, 9.72, 0], [-0.04, 0, 9.72]], "born_charges_e": [{"site": "Sr", "mean": 2.51, "tensor": [[2.48, 0, 0.05], [0, 2.51, 0], [-0.12, 0, 2.54]]}, {"site": "La", "mean": 4.28, "tensor": [[4.29, 0, 0.17], [0, 4.24, 0], [-0.36, 0, 4.3]]}, {"site": "Co", "mean": 3.71, "tensor": [[3.87, 0, 0.44], [0, 3.64, 0], [-0.63, 0, 3.62]]}, {"site": "Fe", "mean": 5.92, "tensor": [[5.97, 0, -0.3], [0, 5.83, 0], [0.3, 0, 5.96]]}, {"site": "O1", "mean": -2.84, "tensor": [[-3.67, 0, -1.46], [0, -1.48, 0], [-0.97, 0, -3.37]]}, {"site": "O2", "mean": -2.67, "tensor": [[-3.35, 0, -1.56], [0, -1.97, 0], [-1.24, 0, -2.71]]}, {"site": "O3", "mean": -2.71, "tensor": [[-2.65, -0.66, 0.79], [-0.83, -3.1, 1.18], [0.78, 1.16, -2.38]]}, {"site": "O4", "mean": -2.74, "tensor": [[-2.15, 0.94, 0.54], [1.12, -3.28, -0.88], [0.72, -1.08, -2.79]]}]}, "ground_state": {"method": "r²SCAN+U", "program": "dft", "energy_above_hull_meV_per_atom": 2, "magnetic_order": "ferromagnetic"}, "notes_on_the_results": {"notes": ["Where the gap without exact exchange is narrow or closed, as it is here, HSE06's electronic permittivity can be far off.", "The remaining notes are on the crystal's structure and ground state.", "The crystal's relaxation began in space group R3m with 20 atoms in the primitive cell, and didn't keep that symmetry."]}, "run_times": {"this_property": ["HSE06 single point (10 atoms, 4×4×4 k-mesh, spin-polarised): 3.8 min on 16 vCPUs (AMD EPYC).", "HSE06 DFPT permittivity and Born charges with their ground state (10 atoms, 4×4×4 k-mesh, 8×8×8 k-mesh for the field's response in a reduced basis, 10×10×10 k-mesh for the sum of the electric susceptibility, 3×3×3 k-mesh for the exact exchange in that response, spin-polarised): 46 min on 32 vCPUs (Intel Xeon).", "Together these used 26 vCPU-hours."]}}